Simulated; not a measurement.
{"formula": "SrZnAsF", "space_group": "P4/nmm", "property": "Seebeck coefficient against doping and temperature", "of": {"carriers": "holes"}, "method": {"name": "Boltzmann equation at a constant relaxation time, on r²SCAN's bands with spin–orbit coupling", "program": "The DFT code and BoltzTraP2 26.3.1", "known_error": "In our tests on 18 doped crystals with gaps under 1 eV in r²SCAN, it missed 76 measured coefficients by 24 μV/K in the median, and nine in ten by under 100. Our checks add no k-points between the lines that a note describes, so a value can occasionally be off by several times what they show, above all where many bands cross near an edge, as in a supercell."}, "notes": ["Each mass is that of one parabolic band with as many holes and the same conductivity or Seebeck coefficient. Those are of the holes alone, and count the undoped crystal's own among them.", "While one sign of carrier conducts, the coefficient depends on how the relaxation time changes with energy, and not on its length. The second set of values has scattering in proportion to the density of states, which in doped crystals missed measurements by more, nearly always falling short, and sometimes had the wrong sign.", "Doping only moves the Fermi level in the static crystal's bands, which is crude at 10²¹ per cm³. Phonon drag and polarons are left out, and whether the crystal can be so doped or so heated isn't calculated."], "caution": "Some of these results are doubtful; see the notes after them.", "values": {"net_doping_per_cm3": [1e+18, 1e+19, 1e+20, 1e+21], "seebeck_coefficient_microvolt_per_K": {"300 K": [522, 328, 165, 54], "600 K": [646, 449, 260, 95], "900 K": [618, 502, 307, 123]}, "seebeck_coefficient_with_scattering_by_density_of_states_microvolt_per_K": {"300 K": [450, 256, 93, 49], "600 K": [570, 374, 194, 85], "900 K": [240, 443, 260, 111]}, "seebeck_coefficient_by_axis_microvolt_per_K": {"a": {"300 K": [522, 328, 165, 54], "600 K": [646, 449, 260, 95], "900 K": [619, 502, 308, 123]}, "c": {"300 K": [441, 249, 117, null], "600 K": [570, 375, 196, null], "900 K": [null, 439, 266, 149]}}, "conductivity_over_relaxation_time_1e18_per_ohm_m_s": {"300 K": [0.049, 0.48, 4.4, 44], "600 K": [0.045, 0.45, 4.4, 44], "900 K": [0.048, 0.44, 4.4, 43]}, "conductivity_over_relaxation_time_by_axis_1e18_per_ohm_m_s": {"a": {"300 K": [0.073, 0.72, 6.6, 66], "600 K": [0.067, 0.67, 6.6, 66], "900 K": [0.071, 0.66, 6.6, 65]}, "c": {"300 K": [0.00034, 0.0031, 0.018, null], "600 K": [0.00017, 0.0016, 0.014, null], "900 K": [0.00026, 0.0012, 0.011, 0.08]}}, "undoped_seebeck_coefficient_microvolt_per_K": {"600 K": -331, "900 K": -197}, "undoped_seebeck_coefficient_with_scattering_by_density_of_states_microvolt_per_K": {"600 K": -784, "900 K": -541}, "undoped_seebeck_coefficient_by_axis_microvolt_per_K": {"a": {"600 K": -322, "900 K": -192}, "c": {"600 K": -859, "900 K": -580}}, "undoped_conductivity_over_relaxation_time_1e18_per_ohm_m_s": {"600 K": 0.00052, "900 K": 0.023}, "undoped_conductivity_over_relaxation_time_by_axis_1e18_per_ohm_m_s": {"a": {"600 K": 0.00076, "900 K": 0.034}, "c": {"600 K": 2.6e-05, "900 K": 0.00086}}, "undoped_carriers_of_each_sign_per_cm3": {"600 K": 3400000000000000.0, "900 K": 1.6e+17}, "fermi_level_below_the_valence_band_top_eV": {"300 K": [-0.09, -0.03, 0.05, 0.22], "600 K": [-0.24, -0.12, 0.01, 0.21], "900 K": [-0.42, -0.24, -0.06, 0.2]}, "conductivity_mass_in_electron_masses": {"300 K": [0.58, 0.58, 0.64, 0.64], "600 K": [0.63, 0.63, 0.64, 0.64], "900 K": [0.64, 0.64, 0.64, 0.65]}, "seebeck_mass_in_electron_masses": {"300 K": [1.2, 1.3, 1.5, 1.8], "600 K": [1.6, 1.6, 1.7, 1.7], "900 K": [1.7, 1.7, 1.7, 1.5]}, "highest_power_factor_over_relaxation_time_1e10_W_per_m_K2_s": {"300 K": 17, "600 K": 45, "900 K": 69}, "doping_at_that_power_factor_per_cm3": {"300 K": 4e+20, "600 K": 5e+20, "900 K": 6e+20}, "seebeck_coefficient_at_that_power_factor_microvolt_per_K": {"300 K": 97, "600 K": 140, "900 K": 159}, "with_a_coefficient_of_at_least_100_microvolt_per_K": {"highest_power_factor_over_relaxation_time_1e10_W_per_m_K2_s": {"300 K": 17}, "doping_at_that_power_factor_per_cm3": {"300 K": 4e+20}, "seebeck_coefficient_at_that_power_factor_microvolt_per_K": {"300 K": 101}}, "gap_of_these_bands_eV": 0.98}, "structure": {"origin_choice": 2, "cell": {"a": 4.099, "c": 9.124}, "sites": [["Sr", "2c", 0.25, 0.25, 0.3468], ["Zn", "2a", 0.75, 0.25, 0], ["As", "2c", 0.25, 0.25, 0.8318], ["F", "2b", 0.75, 0.25, 0.5]], "relaxed_in": "r²SCAN", "starting_structure": "a calculated one from the Materials Project"}, "ground_state": {"method": "r²SCAN", "program": "dft", "energy_above_hull_meV_per_atom": 0, "magnetic_order": "none"}, "notes_on_the_results": {"notes": ["The undoped crystal's own electrons and holes change the coefficient by 10 μV/K or more up to 10¹⁸ per cm³ at 900 K, and the second set's often at heavier doping and lower temperature too. Those values hang on the gap, and on giving electrons and holes the same relaxation time. r²SCAN usually makes a gap too narrow. HSE06 gives these bands a gap of 1.42 eV.", "The bands have a gap of 0.98 eV, against a gap of 1.07 eV without spin–orbit coupling.", "Within 0.3 eV of their top, the valence bands have maxima at Γ (one valley) and at Γ (one valley, 0.16 eV lower).", "The sums count the calculated bands' states within 1.2 eV of the band edges, with BoltzTraP2's limit on the Fermi function's argument (fd._FD_XMAX) set to 60. For the second set, our script finds the mean squared velocity at each energy in bins of 0.005 meV, on up to eight randomly shifted k-meshes.", "BoltzTraP2 interpolated the bands from 633 k-points that symmetry leaves distinct, and misses further points near the edges by about 1 meV. The crystal's lattice planes lie up to 9.1 Å apart, so each k-point near a band edge was put on a line of 16 across the zone, at right angles to those planes. As a check, the sums were repeated with lines of half as many, and with a Fourier series that is smoother from one line to the next, each time with other random shifts. That changes the given tables of Seebeck coefficients and conductivities by 5% or less, with a coefficient's size taken as at least 86 μV/K and at most 500. Any that it changes by over 5%, or doesn't give, is null, as is an axis's coefficient wherever its conductivity is. So is any mass or power factor that rests on one, or itself changes by over 10%, or whose best doping isn't settled.", "The undoped values hang on the gap, and the coefficient above all on the assumption that electrons and holes have the same relaxation time. At 600 K they hold only for a perfect crystal, since a real one's defects can outnumber so few carriers. At 300 K so few carriers cross the gap that they aren't given.", "The values without an axis are for grains of all orientations side by side. It can conduct under 5% as well along c as it does at best, so the coefficient there is of little use, and a few carriers of the other sign can set it.", "The highest power factor is sought among the dopings of 10¹⁷ to 10²¹ per cm³ that give the coefficient the carriers' own sign, and leave the Fermi level within 0.5 eV of the gap. At 300 K its coefficient is under 100 μV/K in size, so the carriers' own conduction of heat would leave a poor thermoelectric.", "The remaining notes are on the crystal's structure and ground state.", "At its size, the gap in r²SCAN is typically 20 to 40% too narrow, by our tests, and can be under half the real one."]}, "run_times": {"this_property": ["r²SCAN+SOC single point with band energies, 3 runs (8 atoms, 64 k-points): from 10 s (bands at 40 k-points) to 26 s (bands at 172 k-points) on 16 vCPUs (AMD EPYC), summing to 53 s.", "r²SCAN+SOC single point with band energies, 3 runs (8 atoms, 64 k-points): from 13 s (bands at 7 k-points) to 2.4 min (bands at 177 k-points) on 4 vCPUs, summing to 3.9 min.", "BoltzTraP2, band interpolation and Boltzmann transport, 3 runs (8 atoms, 6 bands): from 22 s to 27 s (both of those: 633 irreducible k-points) on 4 vCPUs (AMD EPYC), summing to 72 s.", "BoltzTraP2, band interpolation and search for valleys (8 atoms, 6 bands, 284 irreducible k-points): 11 s on 4 vCPUs (Intel Xeon).", "Together these used 35 vCPU-minutes."]}}